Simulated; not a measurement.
{"series": "the core lines of Al₂O₃ on GaN(0001) and of stacks of the same bonding, by the channel's share of Al", "what_changes": "the channel's share of Al", "about": "These values are gathered from the members' own records, and the series may have further members that aren't given here. A pair of members is compared in the methods that have both. The methods disagree on it if two put it in opposite orders, each by more than any stated margin, and it's otherwise too close to tell if one is within that margin. Signs are counted likewise. A percentage is null where the mean size is within the margin. Agreement between methods doesn't show that they're right.", "quantities": [{"quantity": "the mean Ga 2p binding energy from the valence edge of the first layer, less that of gaseous GaCl₃ from the vacuum, in eV, in layer 1", "methods_and_checks": [{"for": ["0% (GaN, in a stack of Al₂O₃ on GaN(0001))"], "about": "XPS binding energies by ΔSCF in VASP 6.6.1, with plane waves to 420 eV and PAW potentials, in the screened hybrid HSE06, the meta-GGA r²SCAN and the GGA PBEsol, each self-consistent. A binding energy is the total energy with one core electron taken from one atom, less the ground state's, with the atoms held. The valence electrons relax about the hole. The hole is spherical and has no spin, and the other core electrons are frozen, so there are no multiplets, spin–orbit splittings, satellites or widths. The structures were relaxed beforehand in our DFT code's HSE06. The runs have the one k-point (¼, ¼, ¼). The electron leaves the cell, and the hole's periodic images are removed by this study's own solution of Komsa and Pasquarello's model, with the layers' calculated optical permittivities. That leaves a lone hole at its nearest interface, with the thick layer on each side going on for ever, and with any layer of under 8.5 Å between them as it is. No layer has free carriers. Each binding energy is calculated as a difference from the same line in a gas. A shift uses no measured value. The valence edge of GaN is its bulk's, at the layer's middle in the clean stack, in each functional's own bands, and a crystal's includes spin–orbit coupling. Its distance from this cell's last filled level is our DFT code's, with r²SCAN's for PBEsol. A measurement from the Fermi level is higher by that level's height over the edge. Against measurements, this study's HSE06 values (r²SCAN's at metals) were off on average by 0.32 eV (28.4%) in 55 shifts of atoms at interfaces or defects (with the right sign in 50 of the 51 of 0.3 eV or more), 0.33 eV (12.1%) in 16 shifts between layers (with the right sign in 16 of the 16 of 0.3 eV or more) and 0.42 eV (42% of a typical shift of 1 eV) in 38 lines counted from another element's or from a metal's Fermi level. Our marks are 25% with nine right signs in ten for each of the first two groups, and 0.5 eV for the third. By those, the first misses. Without GeO₂'s values, whose miss led us to change Ge's PAW file, the first group was 0.29 eV (26.6%) off, and the first misses. 49 more measured values have no calculated one. A measured peak's assignment to a bonding is itself often inferred, and some were measured on another shell, as Ga's and Ge's 3d. Of the shifts in the first two groups, Ga's 6 were 0.39 eV (55%) off, too small. As a test of the frozen core, HSE06's shifts between gas molecules were set against all-electron ΔSCF in PySCF: Ga 2p was, on average over 2 shifts, 0.08 eV (5%) too large. Each value is a layer's mean, in one small model, and atoms of one bonding differ by a few tenths of an eV in a glass. The core is frozen but for the hole."}, {"for": ["25% (Al₀.₂₅Ga₀.₇₅N, in a stack of Al₂O₃ on Al₀.₂₅Ga₀.₇₅N(0001))"], "about": "XPS binding energies by ΔSCF in VASP 6.6.1, with plane waves to 420 eV and PAW potentials, in the screened hybrid HSE06, the meta-GGA r²SCAN and the GGA PBEsol, each self-consistent. A binding energy is the total energy with one core electron taken from one atom, less the ground state's, with the atoms held. The valence electrons relax about the hole. The hole is spherical and has no spin, and the other core electrons are frozen, so there are no multiplets, spin–orbit splittings, satellites or widths. The structures were relaxed beforehand in our DFT code's HSE06. The runs have the one k-point (¼, ¼, ¼). The electron leaves the cell, and the hole's periodic images are removed by this study's own solution of Komsa and Pasquarello's model, with the layers' calculated optical permittivities. That leaves a lone hole at its nearest interface, with the thick layer on each side going on for ever, and with any layer of under 8.5 Å between them as it is. No layer has free carriers. Each binding energy is calculated as a difference from the same line in a gas. A shift uses no measured value. The valence edge of Al₀.₂₅Ga₀.₇₅N is its bulk's, at the layer's middle in the clean stack, in each functional's own bands, and a crystal's includes spin–orbit coupling. Its distance from this cell's last filled level is our DFT code's, with r²SCAN's for PBEsol. A measurement from the Fermi level is higher by that level's height over the edge. Against measurements, this study's HSE06 values (r²SCAN's at metals) were off on average by 0.32 eV (28.4%) in 55 shifts of atoms at interfaces or defects (with the right sign in 50 of the 51 of 0.3 eV or more), 0.33 eV (12.1%) in 16 shifts between layers (with the right sign in 16 of the 16 of 0.3 eV or more) and 0.42 eV (42% of a typical shift of 1 eV) in 38 lines counted from another element's or from a metal's Fermi level. Our marks are 25% with nine right signs in ten for each of the first two groups, and 0.5 eV for the third. By those, the first misses. Without GeO₂'s values, whose miss led us to change Ge's PAW file, the first group was 0.29 eV (26.6%) off, and the first misses. 49 more measured values have no calculated one. A measured peak's assignment to a bonding is itself often inferred, and some were measured on another shell, as Ga's and Ge's 3d. Of the shifts in the first two groups, Ga's 6 were 0.39 eV (55%) off, too small. As a test of the frozen core, HSE06's shifts between gas molecules were set against all-electron ΔSCF in PySCF: Ga 2p was, on average over 2 shifts, 0.08 eV (5%) too large. Each value is a layer's mean, in one small model, and atoms of one bonding differ by a few tenths of an eV in a glass. The core is frozen but for the hole."}], "members": [{"member": "0% (GaN, in a stack of Al₂O₃ on GaN(0001))", "note": "The disorder of so small a cell leaves a built-in field of about 0.9 V/nm in the film, in HSE06, which shifts its levels with depth. The Al₂O₃ has partly ordered, following the crystal, with its O in five planes, so it is no true glass, though its band edges are taken as the glass's. In our DFT code's HSE06 its barrier for holes from GaN into amorphous Al₂O₃, at its (0001) face, is 0.65 eV (60%) under the median of 5 laboratories' measurements, which span 1.4 eV. In our DFT code's HSE06 its barrier for holes from GaN into amorphous Al₂O₃, at its (000-1) face, is 0.56 eV (28%) under one laboratory's measurement.", "HSE06": -11.11, "r²SCAN": -10.53, "PBEsol": -10.21}, {"member": "25% (Al₀.₂₅Ga₀.₇₅N, in a stack of Al₂O₃ on Al₀.₂₅Ga₀.₇₅N(0001))", "note": "The disorder of so small a cell leaves a built-in field of about 0.6 V/nm in the film, in HSE06, which shifts its levels with depth. The Al₂O₃ has partly ordered, following the crystal, with its O in five planes, so it is no true glass, though its band edges are taken as the glass's. In our DFT code's HSE06 its barrier for holes from Al₀.₂₅Ga₀.₇₅N into amorphous Al₂O₃, at its (0001) face, is 0.77 eV (77%) under the median of 2 laboratories' measurements.", "HSE06": -11.24, "r²SCAN": -10.66, "PBEsol": -10.32}], "agreement": {"margin": 0.1, "all methods": {"on_each_member's_sign": {"agree": 2, "disagree": 0}, "on_each_pair's_order": {"agree": 1, "disagree": 0}}, "r²SCAN against HSE06": {"on_each_member's_sign": {"agree": 2, "disagree": 0}, "on_each_pair's_order": {"agree": 1, "disagree": 0}, "mean_difference": 0.58, "mean_absolute_difference_as_percent_of_the_mean_size": 5.2, "mean_absolute_difference_in_changes_between_members_as_percent_of_their_mean_size": 0.0}, "PBEsol against HSE06": {"on_each_member's_sign": {"agree": 2, "disagree": 0}, "on_each_pair's_order": {"agree": 1, "disagree": 0}, "mean_difference": 0.91, "mean_absolute_difference_as_percent_of_the_mean_size": 8.1, "mean_absolute_difference_in_changes_between_members_as_percent_of_their_mean_size": 15.4}}}, {"quantity": "the mean N 1s binding energy from the valence edge of the first layer, in eV, in layer 1", "methods_and_checks": [{"for": ["0% (GaN, in a stack of Al₂O₃ on GaN(0001))"], "about": "XPS binding energies by ΔSCF in VASP 6.6.1, with plane waves to 420 eV and PAW potentials, in the screened hybrid HSE06, the meta-GGA r²SCAN and the GGA PBEsol, each self-consistent. A binding energy is the total energy with one core electron taken from one atom, less the ground state's, with the atoms held. The valence electrons relax about the hole. The hole is spherical and has no spin, and the other core electrons are frozen, so there are no multiplets, spin–orbit splittings, satellites or widths. The structures were relaxed beforehand in our DFT code's HSE06. The runs have the one k-point (¼, ¼, ¼). The electron leaves the cell, and the hole's periodic images are removed by this study's own solution of Komsa and Pasquarello's model, with the layers' calculated optical permittivities. That leaves a lone hole at its nearest interface, with the thick layer on each side going on for ever, and with any layer of under 8.5 Å between them as it is. No layer has free carriers. Each binding energy is calculated as a difference from the same line in a gas, and put on an absolute scale by the measured N 1s at 405.56 eV in NH₃ (as given in Huang, J. Chem. Theory Comput., 20, 7990, 2024). A shift uses no measured value. The valence edge of GaN is its bulk's, at the layer's middle in the clean stack, in each functional's own bands, and a crystal's includes spin–orbit coupling. Its distance from this cell's last filled level is our DFT code's, with r²SCAN's for PBEsol. A measurement from the Fermi level is higher by that level's height over the edge. Against measurements, this study's HSE06 values (r²SCAN's at metals) were off on average by 0.32 eV (28.4%) in 55 shifts of atoms at interfaces or defects (with the right sign in 50 of the 51 of 0.3 eV or more), 0.33 eV (12.1%) in 16 shifts between layers (with the right sign in 16 of the 16 of 0.3 eV or more) and 0.42 eV (42% of a typical shift of 1 eV) in 38 lines counted from another element's or from a metal's Fermi level. Our marks are 25% with nine right signs in ten for each of the first two groups, and 0.5 eV for the third. By those, the first misses. Without GeO₂'s values, whose miss led us to change Ge's PAW file, the first group was 0.29 eV (26.6%) off, and the first misses. 49 more measured values have no calculated one. A measured peak's assignment to a bonding is itself often inferred, and some were measured on another shell, as Ga's and Ge's 3d. As a test of the frozen core, HSE06's shifts between gas molecules were set against all-electron ΔSCF in PySCF: N 1s was, on average over 5 shifts, 0.07 eV (2%) off. Each value is a layer's mean, in one small model, and atoms of one bonding differ by a few tenths of an eV in a glass. The core is frozen but for the hole."}, {"for": ["25% (Al₀.₂₅Ga₀.₇₅N, in a stack of Al₂O₃ on Al₀.₂₅Ga₀.₇₅N(0001))"], "about": "XPS binding energies by ΔSCF in VASP 6.6.1, with plane waves to 420 eV and PAW potentials, in the screened hybrid HSE06, the meta-GGA r²SCAN and the GGA PBEsol, each self-consistent. A binding energy is the total energy with one core electron taken from one atom, less the ground state's, with the atoms held. The valence electrons relax about the hole. The hole is spherical and has no spin, and the other core electrons are frozen, so there are no multiplets, spin–orbit splittings, satellites or widths. The structures were relaxed beforehand in our DFT code's HSE06. The runs have the one k-point (¼, ¼, ¼). The electron leaves the cell, and the hole's periodic images are removed by this study's own solution of Komsa and Pasquarello's model, with the layers' calculated optical permittivities. That leaves a lone hole at its nearest interface, with the thick layer on each side going on for ever, and with any layer of under 8.5 Å between them as it is. No layer has free carriers. Each binding energy is calculated as a difference from the same line in a gas, and put on an absolute scale by the measured N 1s at 405.56 eV in NH₃ (as given in Huang, J. Chem. Theory Comput., 20, 7990, 2024). A shift uses no measured value. The valence edge of Al₀.₂₅Ga₀.₇₅N is its bulk's, at the layer's middle in the clean stack, in each functional's own bands, and a crystal's includes spin–orbit coupling. Its distance from this cell's last filled level is our DFT code's, with r²SCAN's for PBEsol. A measurement from the Fermi level is higher by that level's height over the edge. Against measurements, this study's HSE06 values (r²SCAN's at metals) were off on average by 0.32 eV (28.4%) in 55 shifts of atoms at interfaces or defects (with the right sign in 50 of the 51 of 0.3 eV or more), 0.33 eV (12.1%) in 16 shifts between layers (with the right sign in 16 of the 16 of 0.3 eV or more) and 0.42 eV (42% of a typical shift of 1 eV) in 38 lines counted from another element's or from a metal's Fermi level. Our marks are 25% with nine right signs in ten for each of the first two groups, and 0.5 eV for the third. By those, the first misses. Without GeO₂'s values, whose miss led us to change Ge's PAW file, the first group was 0.29 eV (26.6%) off, and the first misses. 49 more measured values have no calculated one. A measured peak's assignment to a bonding is itself often inferred, and some were measured on another shell, as Ga's and Ge's 3d. As a test of the frozen core, HSE06's shifts between gas molecules were set against all-electron ΔSCF in PySCF: N 1s was, on average over 5 shifts, 0.07 eV (2%) off. Each value is a layer's mean, in one small model, and atoms of one bonding differ by a few tenths of an eV in a glass. The core is frozen but for the hole."}], "members": [{"member": "0% (GaN, in a stack of Al₂O₃ on GaN(0001))", "note": "The disorder of so small a cell leaves a built-in field of about 0.9 V/nm in the film, in HSE06, which shifts its levels with depth. The Al₂O₃ has partly ordered, following the crystal, with its O in five planes, so it is no true glass, though its band edges are taken as the glass's. In our DFT code's HSE06 its barrier for holes from GaN into amorphous Al₂O₃, at its (0001) face, is 0.65 eV (60%) under the median of 5 laboratories' measurements, which span 1.4 eV. In our DFT code's HSE06 its barrier for holes from GaN into amorphous Al₂O₃, at its (000-1) face, is 0.56 eV (28%) under one laboratory's measurement.", "HSE06": 395.28, "r²SCAN": 395.74, "PBEsol": 396.2}, {"member": "25% (Al₀.₂₅Ga₀.₇₅N, in a stack of Al₂O₃ on Al₀.₂₅Ga₀.₇₅N(0001))", "note": "The disorder of so small a cell leaves a built-in field of about 0.6 V/nm in the film, in HSE06, which shifts its levels with depth. The Al₂O₃ has partly ordered, following the crystal, with its O in five planes, so it is no true glass, though its band edges are taken as the glass's. In our DFT code's HSE06 its barrier for holes from Al₀.₂₅Ga₀.₇₅N into amorphous Al₂O₃, at its (0001) face, is 0.77 eV (77%) under the median of 2 laboratories' measurements.", "HSE06": 395.01, "r²SCAN": 395.47, "PBEsol": 395.94}], "agreement": {"margin": 0.1, "all methods": {"on_each_member's_sign": {"agree": 2, "disagree": 0}, "on_each_pair's_order": {"agree": 1, "disagree": 0}}, "r²SCAN against HSE06": {"on_each_member's_sign": {"agree": 2, "disagree": 0}, "on_each_pair's_order": {"agree": 1, "disagree": 0}, "mean_difference": 0.46, "mean_absolute_difference_as_percent_of_the_mean_size": 0.1, "mean_absolute_difference_in_changes_between_members_as_percent_of_their_mean_size": 0.0}, "PBEsol against HSE06": {"on_each_member's_sign": {"agree": 2, "disagree": 0}, "on_each_pair's_order": {"agree": 1, "disagree": 0}, "mean_difference": 0.925, "mean_absolute_difference_as_percent_of_the_mean_size": 0.2, "mean_absolute_difference_in_changes_between_members_as_percent_of_their_mean_size": 3.7}}}, {"quantity": "the mean Al 2p binding energy from the valence edge of the first layer, in eV, in layer 2", "methods_and_checks": [{"for": ["0% (amorphous Al₂O₃, in a stack of Al₂O₃ on GaN(0001))"], "about": "XPS binding energies by ΔSCF in VASP 6.6.1, with plane waves to 420 eV and PAW potentials, in the screened hybrid HSE06, the meta-GGA r²SCAN and the GGA PBEsol, each self-consistent. A binding energy is the total energy with one core electron taken from one atom, less the ground state's, with the atoms held. The valence electrons relax about the hole. The hole is spherical and has no spin, and the other core electrons are frozen, so there are no multiplets, spin–orbit splittings, satellites or widths. The structures were relaxed beforehand in our DFT code's HSE06. The runs have the one k-point (¼, ¼, ¼). The electron leaves the cell, and the hole's periodic images are removed by this study's own solution of Komsa and Pasquarello's model, with the layers' calculated optical permittivities. That leaves a lone hole at its nearest interface, with the thick layer on each side going on for ever, and with any layer of under 8.5 Å between them as it is. No layer has free carriers. Each binding energy is calculated as a difference from the same line in a gas, and put on an absolute scale by the measured Al 2p at 79.33 eV in Al(C₅H₇O₂)₃ (as given in Schaaf, Lawrence Berkeley Laboratory preprint LBL-4176, 1975, on an old scale that is probably about 0.2 eV low). A shift uses no measured value. The valence edge of GaN is its bulk's, at the layer's middle in the clean stack, in each functional's own bands, and a crystal's includes spin–orbit coupling. Its distance from this cell's last filled level is our DFT code's, with r²SCAN's for PBEsol. A measurement from the Fermi level is higher by that level's height over the edge. Against measurements, this study's HSE06 values (r²SCAN's at metals) were off on average by 0.32 eV (28.4%) in 55 shifts of atoms at interfaces or defects (with the right sign in 50 of the 51 of 0.3 eV or more), 0.33 eV (12.1%) in 16 shifts between layers (with the right sign in 16 of the 16 of 0.3 eV or more) and 0.42 eV (42% of a typical shift of 1 eV) in 38 lines counted from another element's or from a metal's Fermi level. Our marks are 25% with nine right signs in ten for each of the first two groups, and 0.5 eV for the third. By those, the first misses. Without GeO₂'s values, whose miss led us to change Ge's PAW file, the first group was 0.29 eV (26.6%) off, and the first misses. 49 more measured values have no calculated one. A measured peak's assignment to a bonding is itself often inferred, and some were measured on another shell, as Ga's and Ge's 3d. As a test of the frozen core, HSE06's shifts between gas molecules were set against all-electron ΔSCF in PySCF: Al 2p was, on average over 2 shifts, 0.15 eV (12%) off. Each value is a layer's mean, in one small model, and atoms of one bonding differ by a few tenths of an eV in a glass. The core is frozen but for the hole."}, {"for": ["25% (amorphous Al₂O₃, in a stack of Al₂O₃ on Al₀.₂₅Ga₀.₇₅N(0001))"], "about": "XPS binding energies by ΔSCF in VASP 6.6.1, with plane waves to 420 eV and PAW potentials, in the screened hybrid HSE06, the meta-GGA r²SCAN and the GGA PBEsol, each self-consistent. A binding energy is the total energy with one core electron taken from one atom, less the ground state's, with the atoms held. The valence electrons relax about the hole. The hole is spherical and has no spin, and the other core electrons are frozen, so there are no multiplets, spin–orbit splittings, satellites or widths. The structures were relaxed beforehand in our DFT code's HSE06. The runs have the one k-point (¼, ¼, ¼). The electron leaves the cell, and the hole's periodic images are removed by this study's own solution of Komsa and Pasquarello's model, with the layers' calculated optical permittivities. That leaves a lone hole at its nearest interface, with the thick layer on each side going on for ever, and with any layer of under 8.5 Å between them as it is. No layer has free carriers. Each binding energy is calculated as a difference from the same line in a gas, and put on an absolute scale by the measured Al 2p at 79.33 eV in Al(C₅H₇O₂)₃ (as given in Schaaf, Lawrence Berkeley Laboratory preprint LBL-4176, 1975, on an old scale that is probably about 0.2 eV low). A shift uses no measured value. The valence edge of Al₀.₂₅Ga₀.₇₅N is its bulk's, at the layer's middle in the clean stack, in each functional's own bands, and a crystal's includes spin–orbit coupling. Its distance from this cell's last filled level is our DFT code's, with r²SCAN's for PBEsol. A measurement from the Fermi level is higher by that level's height over the edge. Against measurements, this study's HSE06 values (r²SCAN's at metals) were off on average by 0.32 eV (28.4%) in 55 shifts of atoms at interfaces or defects (with the right sign in 50 of the 51 of 0.3 eV or more), 0.33 eV (12.1%) in 16 shifts between layers (with the right sign in 16 of the 16 of 0.3 eV or more) and 0.42 eV (42% of a typical shift of 1 eV) in 38 lines counted from another element's or from a metal's Fermi level. Our marks are 25% with nine right signs in ten for each of the first two groups, and 0.5 eV for the third. By those, the first misses. Without GeO₂'s values, whose miss led us to change Ge's PAW file, the first group was 0.29 eV (26.6%) off, and the first misses. 49 more measured values have no calculated one. A measured peak's assignment to a bonding is itself often inferred, and some were measured on another shell, as Ga's and Ge's 3d. As a test of the frozen core, HSE06's shifts between gas molecules were set against all-electron ΔSCF in PySCF: Al 2p was, on average over 2 shifts, 0.15 eV (12%) off. Each value is a layer's mean, in one small model, and atoms of one bonding differ by a few tenths of an eV in a glass. The core is frozen but for the hole."}], "members": [{"member": "0% (amorphous Al₂O₃, in a stack of Al₂O₃ on GaN(0001))", "note": "The disorder of so small a cell leaves a built-in field of about 0.9 V/nm in the film, in HSE06, which shifts its levels with depth. The Al₂O₃ has partly ordered, following the crystal, with its O in five planes, so it is no true glass, though its band edges are taken as the glass's. In our DFT code's HSE06 its barrier for holes from GaN into amorphous Al₂O₃, at its (0001) face, is 0.65 eV (60%) under the median of 5 laboratories' measurements, which span 1.4 eV. In our DFT code's HSE06 its barrier for holes from GaN into amorphous Al₂O₃, at its (000-1) face, is 0.56 eV (28%) under one laboratory's measurement.", "HSE06": 72.97, "r²SCAN": 73.52, "PBEsol": 73.71}, {"member": "25% (amorphous Al₂O₃, in a stack of Al₂O₃ on Al₀.₂₅Ga₀.₇₅N(0001))", "note": "The disorder of so small a cell leaves a built-in field of about 0.6 V/nm in the film, in HSE06, which shifts its levels with depth. The Al₂O₃ has partly ordered, following the crystal, with its O in five planes, so it is no true glass, though its band edges are taken as the glass's. In our DFT code's HSE06 its barrier for holes from Al₀.₂₅Ga₀.₇₅N into amorphous Al₂O₃, at its (0001) face, is 0.77 eV (77%) under the median of 2 laboratories' measurements.", "HSE06": 72.72, "r²SCAN": 73.29, "PBEsol": 73.49}], "agreement": {"margin": 0.1, "all methods": {"on_each_member's_sign": {"agree": 2, "disagree": 0}, "on_each_pair's_order": {"agree": 1, "disagree": 0}}, "r²SCAN against HSE06": {"on_each_member's_sign": {"agree": 2, "disagree": 0}, "on_each_pair's_order": {"agree": 1, "disagree": 0}, "mean_difference": 0.56, "mean_absolute_difference_as_percent_of_the_mean_size": 0.8, "mean_absolute_difference_in_changes_between_members_as_percent_of_their_mean_size": 8.0}, "PBEsol against HSE06": {"on_each_member's_sign": {"agree": 2, "disagree": 0}, "on_each_pair's_order": {"agree": 1, "disagree": 0}, "mean_difference": 0.755, "mean_absolute_difference_as_percent_of_the_mean_size": 1.0, "mean_absolute_difference_in_changes_between_members_as_percent_of_their_mean_size": 12.0}}}, {"quantity": "the mean O 1s binding energy from the valence edge of the first layer, in eV, in layer 2", "methods_and_checks": [{"for": ["0% (amorphous Al₂O₃, in a stack of Al₂O₃ on GaN(0001))"], "about": "XPS binding energies by ΔSCF in VASP 6.6.1, with plane waves to 420 eV and PAW potentials, in the screened hybrid HSE06, the meta-GGA r²SCAN and the GGA PBEsol, each self-consistent. A binding energy is the total energy with one core electron taken from one atom, less the ground state's, with the atoms held. The valence electrons relax about the hole. The hole is spherical and has no spin, and the other core electrons are frozen, so there are no multiplets, spin–orbit splittings, satellites or widths. The structures were relaxed beforehand in our DFT code's HSE06. The runs have the one k-point (¼, ¼, ¼). The electron leaves the cell, and the hole's periodic images are removed by this study's own solution of Komsa and Pasquarello's model, with the layers' calculated optical permittivities. That leaves a lone hole at its nearest interface, with the thick layer on each side going on for ever, and with any layer of under 8.5 Å between them as it is. No layer has free carriers. Each binding energy is calculated as a difference from the same line in a gas, and put on an absolute scale by the measured O 1s at 539.9 eV in H₂O (as given in Huang, J. Chem. Theory Comput., 20, 7990, 2024). A shift uses no measured value. The valence edge of GaN is its bulk's, at the layer's middle in the clean stack, in each functional's own bands, and a crystal's includes spin–orbit coupling. Its distance from this cell's last filled level is our DFT code's, with r²SCAN's for PBEsol. A measurement from the Fermi level is higher by that level's height over the edge. Against measurements, this study's HSE06 values (r²SCAN's at metals) were off on average by 0.32 eV (28.4%) in 55 shifts of atoms at interfaces or defects (with the right sign in 50 of the 51 of 0.3 eV or more), 0.33 eV (12.1%) in 16 shifts between layers (with the right sign in 16 of the 16 of 0.3 eV or more) and 0.42 eV (42% of a typical shift of 1 eV) in 38 lines counted from another element's or from a metal's Fermi level. Our marks are 25% with nine right signs in ten for each of the first two groups, and 0.5 eV for the third. By those, the first misses. Without GeO₂'s values, whose miss led us to change Ge's PAW file, the first group was 0.29 eV (26.6%) off, and the first misses. 49 more measured values have no calculated one. A measured peak's assignment to a bonding is itself often inferred, and some were measured on another shell, as Ga's and Ge's 3d. Of the shifts in the first two groups, O's 12 were 0.50 eV (32.1%) off. As a test of the frozen core, HSE06's shifts between gas molecules were set against all-electron ΔSCF in PySCF: O 1s was, on average over 15 shifts, 0.02 eV (1%) off. Each value is a layer's mean, in one small model, and atoms of one bonding differ by a few tenths of an eV in a glass. The core is frozen but for the hole."}, {"for": ["25% (amorphous Al₂O₃, in a stack of Al₂O₃ on Al₀.₂₅Ga₀.₇₅N(0001))"], "about": "XPS binding energies by ΔSCF in VASP 6.6.1, with plane waves to 420 eV and PAW potentials, in the screened hybrid HSE06, the meta-GGA r²SCAN and the GGA PBEsol, each self-consistent. A binding energy is the total energy with one core electron taken from one atom, less the ground state's, with the atoms held. The valence electrons relax about the hole. The hole is spherical and has no spin, and the other core electrons are frozen, so there are no multiplets, spin–orbit splittings, satellites or widths. The structures were relaxed beforehand in our DFT code's HSE06. The runs have the one k-point (¼, ¼, ¼). The electron leaves the cell, and the hole's periodic images are removed by this study's own solution of Komsa and Pasquarello's model, with the layers' calculated optical permittivities. That leaves a lone hole at its nearest interface, with the thick layer on each side going on for ever, and with any layer of under 8.5 Å between them as it is. No layer has free carriers. Each binding energy is calculated as a difference from the same line in a gas, and put on an absolute scale by the measured O 1s at 539.9 eV in H₂O (as given in Huang, J. Chem. Theory Comput., 20, 7990, 2024). A shift uses no measured value. The valence edge of Al₀.₂₅Ga₀.₇₅N is its bulk's, at the layer's middle in the clean stack, in each functional's own bands, and a crystal's includes spin–orbit coupling. Its distance from this cell's last filled level is our DFT code's, with r²SCAN's for PBEsol. A measurement from the Fermi level is higher by that level's height over the edge. Against measurements, this study's HSE06 values (r²SCAN's at metals) were off on average by 0.32 eV (28.4%) in 55 shifts of atoms at interfaces or defects (with the right sign in 50 of the 51 of 0.3 eV or more), 0.33 eV (12.1%) in 16 shifts between layers (with the right sign in 16 of the 16 of 0.3 eV or more) and 0.42 eV (42% of a typical shift of 1 eV) in 38 lines counted from another element's or from a metal's Fermi level. Our marks are 25% with nine right signs in ten for each of the first two groups, and 0.5 eV for the third. By those, the first misses. Without GeO₂'s values, whose miss led us to change Ge's PAW file, the first group was 0.29 eV (26.6%) off, and the first misses. 49 more measured values have no calculated one. A measured peak's assignment to a bonding is itself often inferred, and some were measured on another shell, as Ga's and Ge's 3d. Of the shifts in the first two groups, O's 12 were 0.50 eV (32.1%) off. As a test of the frozen core, HSE06's shifts between gas molecules were set against all-electron ΔSCF in PySCF: O 1s was, on average over 15 shifts, 0.02 eV (1%) off. Each value is a layer's mean, in one small model, and atoms of one bonding differ by a few tenths of an eV in a glass. The core is frozen but for the hole."}], "members": [{"member": "0% (amorphous Al₂O₃, in a stack of Al₂O₃ on GaN(0001))", "note": "The disorder of so small a cell leaves a built-in field of about 0.9 V/nm in the film, in HSE06, which shifts its levels with depth. The Al₂O₃ has partly ordered, following the crystal, with its O in five planes, so it is no true glass, though its band edges are taken as the glass's. In our DFT code's HSE06 its barrier for holes from GaN into amorphous Al₂O₃, at its (0001) face, is 0.65 eV (60%) under the median of 5 laboratories' measurements, which span 1.4 eV. In our DFT code's HSE06 its barrier for holes from GaN into amorphous Al₂O₃, at its (000-1) face, is 0.56 eV (28%) under one laboratory's measurement.", "HSE06": 529.45, "r²SCAN": 530.07, "PBEsol": 530.33}, {"member": "25% (amorphous Al₂O₃, in a stack of Al₂O₃ on Al₀.₂₅Ga₀.₇₅N(0001))", "note": "The disorder of so small a cell leaves a built-in field of about 0.6 V/nm in the film, in HSE06, which shifts its levels with depth. The Al₂O₃ has partly ordered, following the crystal, with its O in five planes, so it is no true glass, though its band edges are taken as the glass's. In our DFT code's HSE06 its barrier for holes from Al₀.₂₅Ga₀.₇₅N into amorphous Al₂O₃, at its (0001) face, is 0.77 eV (77%) under the median of 2 laboratories' measurements.", "HSE06": 528.96, "r²SCAN": 529.58, "PBEsol": 529.88}], "agreement": {"margin": 0.1, "all methods": {"on_each_member's_sign": {"agree": 2, "disagree": 0}, "on_each_pair's_order": {"agree": 1, "disagree": 0}}, "r²SCAN against HSE06": {"on_each_member's_sign": {"agree": 2, "disagree": 0}, "on_each_pair's_order": {"agree": 1, "disagree": 0}, "mean_difference": 0.62, "mean_absolute_difference_as_percent_of_the_mean_size": 0.1, "mean_absolute_difference_in_changes_between_members_as_percent_of_their_mean_size": 0.0}, "PBEsol against HSE06": {"on_each_member's_sign": {"agree": 2, "disagree": 0}, "on_each_pair's_order": {"agree": 1, "disagree": 0}, "mean_difference": 0.9, "mean_absolute_difference_as_percent_of_the_mean_size": 0.2, "mean_absolute_difference_in_changes_between_members_as_percent_of_their_mean_size": 8.2}}}]}